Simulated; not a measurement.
{"formula": "Ta3S5", "space_group": "P1", "property": "surface energy and work function", "of": {"face": "(1 0 -1)", "terminations": ["5 S, with 5 Ta at 1.57 Å, 5 S at 3.12 Å and Ta at 4.35 Å beneath it as cut", "Ta, with 5 S at 1.23 Å beneath it as cut"]}, "method": {"name": "r²SCAN on a slab", "program": "dft", "known_error": "In our r²SCAN tests, work functions were 0.2 eV too low on average and up to 0.7 (37 faces of 16 crystals), and five elements' mean surface energies within 21% of measurement; compounds' are untested."}, "notes": ["The surface stress is rough: in our test on one face of a metal, it went from 0.8 to 1.9 N/m with the mesh and the thickness.", "The cut breaks 6.2 Ta–S (2.52 to 2.56 Å) and 2.1 Ta–Ta (3.23 Å) bonds per nm², for the two new faces together.", "The slab's two sides differ, so its energy and stress are their means, and any pair of numbers is in the order of the terminations.", "The slab is bare and stoichiometric. A learned potential (PET-OMat) chose its cut and starting positions, from which r²SCAN relaxed it, with its middle held. A reconstruction may have been missed, and no other thickness was tried.", "The values leave out spin–orbit coupling."], "caution": "Some of these results are doubtful; see the notes after them.", "values": {"mean_surface_energy_J_per_m2": 0.62, "work_function_eV": [5.95, 4.47], "mean_tensile_surface_stress_averaged_over_directions_N_per_m": 0.0, "outer_atoms_move_out_from_slab_middle_A": [{"S": -0.02}, {"Ta": {"least": -0.65, "greatest": -0.43}}]}, "structure": {"cell": {"a": 7.875, "b": 8.832, "c": 9.192, "alpha": 93.97, "beta": 95.14, "gamma": 113.4}, "sites": [["Ta", "1a", 0, 0, 0], ["Ta", "1a", 0.0306, 0.8968, 0.5038], ["Ta", "1a", 0.1412, 0.3086, 0.6042], ["Ta", "1a", 0.233, 0.7051, 0.703], ["Ta", "1a", 0.3391, 0.1039, 0.8016], ["Ta", "1a", 0.4346, 0.5026, 0.8957], ["Ta", "1a", 0.544, 0.908, 0.0031], ["Ta", "1a", 0.5924, 0.3949, 0.5974], ["Ta", "1a", 0.6381, 0.303, 0.1068], ["Ta", "1a", 0.7394, 0.7068, 0.2016], ["Ta", "1a", 0.8385, 0.1032, 0.3004], ["Ta", "1a", 0.9357, 0.5042, 0.4033], ["S", "1a", 0.0038, 0.0539, 0.7336], ["S", "1a", 0.0452, 0.9534, 0.249], ["S", "1a", 0.1065, 0.4529, 0.8319], ["S", "1a", 0.1321, 0.3565, 0.3424], ["S", "1a", 0.2078, 0.8539, 0.9343], ["S", "1a", 0.2295, 0.7528, 0.4433], ["S", "1a", 0.3038, 0.2536, 0.0315], ["S", "1a", 0.3251, 0.1427, 0.5354], ["S", "1a", 0.4119, 0.6562, 0.1267], ["S", "1a", 0.431, 0.5672, 0.6347], ["S", "1a", 0.5085, 0.0504, 0.2313], ["S", "1a", 0.5318, 0.9544, 0.7408], ["S", "1a", 0.6016, 0.4526, 0.3321], ["S", "1a", 0.6411, 0.354, 0.8483], ["S", "1a", 0.704, 0.8527, 0.4275], ["S", "1a", 0.7321, 0.7473, 0.9325], ["S", "1a", 0.8046, 0.2512, 0.5308], ["S", "1a", 0.8382, 0.1702, 0.0401], ["S", "1a", 0.8986, 0.6492, 0.6347], ["S", "1a", 0.933, 0.5556, 0.1444]], "relaxed_in": "r²SCAN", "starting_structure": "a guess, made by putting other elements into another crystal's structure, and relaxing or resizing it with learned potentials", "slab": {"atoms": 64, "thickness_A": 12.0, "surface_cell": {"a": 8.83, "b": 11.56, "gamma": 109.0}}}, "ground_state": {"method": "r²SCAN", "program": "dft", "energy_above_hull_meV_per_atom": 0, "magnetic_order": "none"}, "notes_on_the_results": {"notes": ["Relaxing forms new Ta–S bonds of 2.59 Å in place of severed ones.", "It moves S atoms by up to 1.9 Å, so the values are of a face that has rearranged, and may no longer end as it was cut.", "Another cut of this face gives 0.72 J/m², as the mean of its two sides.", "The remaining notes are on the crystal's structure and ground state.", "The ground state's bands, in r²SCAN, touch or overlap only slightly, and that functional can close a real gap."]}, "run_times": {"this_property": ["The learned potential PET-OMat, first guess at the structure, which DFT may not use (32 atoms): 11 s on 4 vCPUs (AMD EPYC).", "The learned potential PET-OMat, screening and relaxations of candidate slabs, 4 runs: from 67 s (at most 112 atoms, 1 face) to 3.9 min (at most 112 atoms, 12 faces) on 16 vCPUs (AMD EPYC), summing to 9.7 min.", "r²SCAN relaxation in a fixed cell, 6 runs (64 atoms, cell with vacuum): from 2.7 min (25 k-points, 7 steps) to 5.2 min (20 k-points, 13 steps) on 16 vCPUs (AMD EPYC), summing to 24 min.", "r²SCAN single point, 9 runs: from 2.0 min to 3.0 min (both of those: 64 atoms, 35 k-points, cell with vacuum) on 16 vCPUs (AMD EPYC), summing to 22 min.", "Together these used 15 vCPU-hours.", "These runs were for 6 cuts of its faces together."]}}